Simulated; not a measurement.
{"formula": "La3Rh2Cu2Ge2Si2", "space_group": "Immm", "property": "Bader charges", "method": {"name": "r²SCAN, with Bader's analysis of the density", "program": "our DFT code", "known_error": "In our tests on over 100 crystals, our DFT code's and VASP's mean charges of an element differed by 0.01 e in the median, and by about 0.3 e at most, in perchlorates, where our DFT code's match a calculation with all the electrons."}, "notes": ["A Bader charge is not an oxidation state: in a salt it's usually smaller, and in an alloy it also counts how the atoms share the space.", "Our own script averages the atoms' charges, and gives any maximum of the density on a bond between two like atoms of a non-metal or metalloid to those atoms.", "Electrons between the atoms, as in an electride, count as an atom's unless the density has a maximum there."], "values": {"mean_charges_e": {"La": 1.52, "Rh": -0.94, "Cu": -0.52, "Ge": -0.95, "Si": 0.14}, "mean_basin_volumes_Å3": {"La": 21.7, "Rh": 19.2, "Cu": 18.1, "Ge": 23.6, "Si": 15.1}}, "structure": {"cell": {"a": 4.214, "b": 4.184, "c": 24.658}, "sites": [["La", "2a", 0, 0, 0], ["La", "4j", 0.5, 0, 0.3515], ["Rh", "4i", 0, 0, 0.2493], ["Cu", "4j", 0.5, 0, 0.1008], ["Ge", "4i", 0, 0, 0.4481], ["Si", "4j", 0.5, 0, 0.1995]], "relaxed_in": "r²SCAN", "starting_structure": "a calculated one from the Open Quantum Materials Database"}, "ground_state": {"method": "r²SCAN", "program": "our DFT code", "energy_above_hull_meV_per_atom": 15, "magnetic_order": "none"}, "run_times": {"this_property": ["Our DFT code, r²SCAN single point with Bader charges (11 atoms, 400 k-points): 59 s on 4 vCPUs (AMD EPYC)."]}}